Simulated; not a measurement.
{"formula": "SiC", "space_group": "R3m", "property": "dielectric response", "method": {"name": "r²SCAN perturbation theory, at 0 K", "program": "dft", "known_error": "In our tests against measurements, in r²SCAN, electronic permittivities of main-group and closed-shell compounds were typically 4% too high (65 crystals), and static ones under 20 were 4% off (85, mostly measured at room temperature)."}, "notes": ["The indices and the reflectance, at normal incidence, hold well below the gap and above the vibrations, and the polarisability is by Clausius and Mossotti's relation. A single permittivity is a mean over directions, and the single index and the reflectance follow from the mean electronic permittivity. The principal indices are listed lowest first, and the birefringence is their spread.", "Tensors have x along a and y in the plane of a and b, and a Born tensor is that of the atom at its site's listed position, with a row for each direction of the field. An element's sites are numbered in the structure's order.", "The listed frequencies are harmonic, at Γ and transverse, with each degenerate set given once. Stability away from Γ wasn't calculated.", "The static permittivity is for a cell that keeps its shape, so it leaves out any part from a piezoelectric strain.", "The remaining notes are on the crystal's structure and ground state.", "The gap in r²SCAN is typically 20 to 30% too narrow, by our tests."], "caution": "Some of these results are doubtful; see the notes after them.", "structure": {"cell": {"a": 3.079, "c": 143.503}, "sites": [["Si", "3a", 0, 0, 0], ["Si", "3a", 0, 0, 0.0351], ["Si", "3a", 0, 0, 0.0877], ["Si", "3a", 0, 0, 0.1404], ["Si", "3a", 0, 0, 0.193], ["Si", "3a", 0, 0, 0.2456], ["Si", "3a", 0, 0, 0.2983], ["Si", "3a", 0, 0, 0.3509], ["Si", "3a", 0, 0, 0.4035], ["Si", "3a", 0, 0, 0.4386], ["Si", "3a", 0, 0, 0.5088], ["Si", "3a", 0, 0, 0.5439], ["Si", "3a", 0, 0, 0.614], ["Si", "3a", 0, 0, 0.6491], ["Si", "3a", 0, 0, 0.7193], ["Si", "3a", 0, 0, 0.7895], ["Si", "3a", 0, 0, 0.8246], ["Si", "3a", 0, 0, 0.8947], ["Si", "3a", 0, 0, 0.9298], ["C", "3a", 0, 0, 0.0132], ["C", "3a", 0, 0, 0.0483], ["C", "3a", 0, 0, 0.1009], ["C", "3a", 0, 0, 0.1535], ["C", "3a", 0, 0, 0.2062], ["C", "3a", 0, 0, 0.2588], ["C", "3a", 0, 0, 0.3115], ["C", "3a", 0, 0, 0.3641], ["C", "3a", 0, 0, 0.4167], ["C", "3a", 0, 0, 0.4518], ["C", "3a", 0, 0, 0.5219], ["C", "3a", 0, 0, 0.557], ["C", "3a", 0, 0, 0.6272], ["C", "3a", 0, 0, 0.6623], ["C", "3a", 0, 0, 0.7325], ["C", "3a", 0, 0, 0.8026], ["C", "3a", 0, 0, 0.8377], ["C", "3a", 0, 0, 0.9079], ["C", "3a", 0, 0, 0.943]], "relaxed_in": "r²SCAN", "starting_structure": "a calculated one from the Materials Project"}, "values": {"static_permittivity": 9.92, "electronic_permittivity": 6.61, "ionic_permittivity": 3.32, "refractive_index": 2.57, "principal_refractive_indices": [2.558, 2.558, 2.595], "birefringence": 0.037, "reflectance_below_the_gap": 0.193, "electronic_polarisability_Å3_per_formula_unit": 3.21, "static_permittivity_tensor": [[9.78, 0, 0], [0, 9.78, 0], [0, 0, 10.2]], "electronic_permittivity_tensor": [[6.54, 0, 0], [0, 6.54, 0], [0, 0, 6.73]], "born_charges_e": [{"site": "Si1", "mean": 2.74, "tensor": [[2.72, 0, 0], [0, 2.72, 0], [0, 0, 2.79]]}, {"site": "Si2", "mean": 2.76, "tensor": [[2.7, 0, 0], [0, 2.7, 0], [0, 0, 2.88]]}, {"site": "Si3", "mean": 2.67, "tensor": [[2.69, 0, 0], [0, 2.69, 0], [0, 0, 2.61]]}, {"site": "Si4", "mean": 2.67, "tensor": [[2.69, 0, 0], [0, 2.69, 0], [0, 0, 2.62]]}, {"site": "Si5", "mean": 2.67, "tensor": [[2.69, 0, 0], [0, 2.69, 0], [0, 0, 2.62]]}, {"site": "Si6", "mean": 2.67, "tensor": [[2.69, 0, 0], [0, 2.69, 0], [0, 0, 2.62]]}, {"site": "Si7", "mean": 2.67, "tensor": [[2.69, 0, 0], [0, 2.69, 0], [0, 0, 2.62]]}, {"site": "Si8", "mean": 2.67, "tensor": [[2.69, 0, 0], [0, 2.69, 0], [0, 0, 2.61]]}, {"site": "Si9", "mean": 2.75, "tensor": [[2.72, 0, 0], [0, 2.72, 0], [0, 0, 2.8]]}, {"site": "Si10", "mean": 2.76, "tensor": [[2.7, 0, 0], [0, 2.7, 0], [0, 0, 2.88]]}, {"site": "Si11", "mean": 2.74, "tensor": [[2.72, 0, 0], [0, 2.72, 0], [0, 0, 2.79]]}, {"site": "Si12", "mean": 2.76, "tensor": [[2.7, 0, 0], [0, 2.7, 0], [0, 0, 2.88]]}, {"site": "Si13", "mean": 2.74, "tensor": [[2.72, 0, 0], [0, 2.72, 0], [0, 0, 2.79]]}, {"site": "Si14", "mean": 2.76, "tensor": [[2.7, 0, 0], [0, 2.7, 0], [0, 0, 2.88]]}, {"site": "Si15", "mean": 2.75, "tensor": [[2.72, 0, 0], [0, 2.72, 0], [0, 0, 2.79]]}, {"site": "Si16", "mean": 2.74, "tensor": [[2.72, 0, 0], [0, 2.72, 0], [0, 0, 2.79]]}, {"site": "Si17", "mean": 2.76, "tensor": [[2.7, 0, 0], [0, 2.7, 0], [0, 0, 2.88]]}, {"site": "Si18", "mean": 2.74, "tensor": [[2.72, 0, 0], [0, 2.72, 0], [0, 0, 2.79]]}, {"site": "Si19", "mean": 2.76, "tensor": [[2.7, 0, 0], [0, 2.7, 0], [0, 0, 2.88]]}, {"site": "C1", "mean": -2.73, "tensor": [[-2.69, 0, 0], [0, -2.69, 0], [0, 0, -2.81]]}, {"site": "C2", "mean": -2.73, "tensor": [[-2.71, 0, 0], [0, -2.71, 0], [0, 0, -2.76]]}, {"site": "C3", "mean": -2.72, "tensor": [[-2.72, 0, 0], [0, -2.72, 0], [0, 0, -2.71]]}, {"site": "C4", "mean": -2.72, "tensor": [[-2.72, 0, 0], [0, -2.72, 0], [0, 0, -2.71]]}, {"site": "C5", "mean": -2.72, "tensor": [[-2.72, 0, 0], [0, -2.72, 0], [0, 0, -2.71]]}, {"site": "C6", "mean": -2.72, "tensor": [[-2.72, 0, 0], [0, -2.72, 0], [0, 0, -2.71]]}, {"site": "C7", "mean": -2.72, "tensor": [[-2.72, 0, 0], [0, -2.72, 0], [0, 0, -2.71]]}, {"site": "C8", "mean": -2.72, "tensor": [[-2.72, 0, 0], [0, -2.72, 0], [0, 0, -2.71]]}, {"site": "C9", "mean": -2.73, "tensor": [[-2.69, 0, 0], [0, -2.69, 0], [0, 0, -2.81]]}, {"site": "C10", "mean": -2.72, "tensor": [[-2.71, 0, 0], [0, -2.71, 0], [0, 0, -2.76]]}, {"site": "C11", "mean": -2.73, "tensor": [[-2.69, 0, 0], [0, -2.69, 0], [0, 0, -2.81]]}, {"site": "C12", "mean": -2.73, "tensor": [[-2.71, 0, 0], [0, -2.71, 0], [0, 0, -2.76]]}, {"site": "C13", "mean": -2.73, "tensor": [[-2.69, 0, 0], [0, -2.69, 0], [0, 0, -2.81]]}, {"site": "C14", "mean": -2.72, "tensor": [[-2.71, 0, 0], [0, -2.71, 0], [0, 0, -2.76]]}, {"site": "C15", "mean": -2.74, "tensor": [[-2.72, 0, 0], [0, -2.72, 0], [0, 0, -2.8]]}, {"site": "C16", "mean": -2.73, "tensor": [[-2.69, 0, 0], [0, -2.69, 0], [0, 0, -2.81]]}, {"site": "C17", "mean": -2.73, "tensor": [[-2.71, 0, 0], [0, -2.71, 0], [0, 0, -2.76]]}, {"site": "C18", "mean": -2.73, "tensor": [[-2.69, 0, 0], [0, -2.69, 0], [0, 0, -2.81]]}, {"site": "C19", "mean": -2.73, "tensor": [[-2.71, 0, 0], [0, -2.71, 0], [0, 0, -2.76]]}], "infrared_active_frequencies_cm-1": [51, 51, 93, 93, 99, 99, 141, 144, 179, 180, 184, 184, 210, 211, 234, 236, 253, 254, 265, 265, 270, 271, 271, 272, 352, 353, 427, 427, 491, 494, 548, 549, 590, 590, 613, 614, 769, 769, 770, 770, 772, 772, 779, 781, 783, 784, 788, 788, 790, 792, 793, 796, 796, 799, 799, 800, 846, 846, 859, 859, 878, 879, 900, 902, 921, 922, 939, 940, 952, 957, 964, 965, 971, 971], "permittivity_that_each_adds": [0.0, 0.0, 0.0, 0.0, 0.0, 0.0, 0.0, 0.0, 0.0, 0.0, 0.0, 0.0, 0.0, 0.0, 0.0, 0.0, 0.0, 0.0, 0.0, 0.0, 0.0, 0.0, 0.0, 0.0, 0.0, 0.0, 0.0, 0.0, 0.0, 0.0, 0.0, 0.0, 0.0, 0.0, 0.0, 0.0, 0.0, 0.0, 0.0, 0.0, 0.0, 0.0, 0.0, 0.0, 0.0, 0.0, 0.0, 0.0, 1.15, 0.0, 0.0, 0.0, 0.0, 0.0, 0.07, 2.09, 0.0, 0.0, 0.0, 0.0, 0.0, 0.0, 0.0, 0.0, 0.0, 0.0, 0.0, 0.0, 0.0, 0.0, 0.0, 0.0, 0.0, 0.0], "other_optical_frequencies_cm-1": [], "highest_polar_longitudinal_frequency_cm-1": 978}, "measured": ["Measured on SiC (F-43m): electronic permittivity 6.52.", "Measured on SiC (3C, F-43m): electronic permittivity 6.52 (index squared extrapolated to zero photon energy, refractive index extrapolation).", "Measured on SiC (3C, F-43m): electronic permittivity 6.52.", "Measured on SiC (3-layer polytype, F-43m): highest zone-centre phonon 795 cm⁻¹ (Raman).", "Measured on SiC (3C (zinc blende), F-43m): highest zone-centre phonon 797.5 cm⁻¹ (292 K, FTIR reflectance).", "Measured on SiC (P63mc): refractive index 2.68 (single crystal, single value for birefringent crystal).", "Measured on SiC (moissanite, P63mc): refractive index 2.69 (single crystal).", "Measured on SiC (phase not stated): refractive index 2.57 (at 2000 nm, 298 K).", "Measured on SiC (hexagonal (synthetic moissanite), P63mc): size of the birefringence 0.043 (single crystal, at 589 nm).", "Measured on SiC (6-layer polytype, P63mc): size of the birefringence 0.043 (at 589 nm, Thibault's sodium-light value).", "Measured on SiC (6H, P63mc): static permittivity 9.66 (300 K).", "Measured on SiC (α, P63mc): static permittivity 9.7 (298 K, DC).", "Measured on SiC (α, P63mc): static permittivity 9.7 (298 K).", "Measured on SiC (phase not stated): zone-centre LO phonon 970 cm⁻¹ (infrared lattice spectrum).", "Measured on SiC (3C, F-43m): zone-centre LO phonon 971 cm⁻¹ (single crystal, 298 K, Raman).", "Measured on SiC (3C, F-43m): zone-centre LO phonon 972 cm⁻¹ (bulk value)."], "ground_state": {"method": "r²SCAN", "program": "dft", "energy_above_hull_meV_per_atom": 0, "magnetic_order": "none"}, "notes_on_the_results": {"notes": ["The k-mesh may be coarse for the vibrations. It wasn't refined further, since a small error in their forces would change the static permittivity by under 4%.", "Of the 3.32 that the ions add to the mean permittivity, 2.09 comes from the vibration at 800 cm⁻¹ (kinetic energy 70% C and 30% Si) and 1.15 from that at 790 cm⁻¹ (70% C and 30% Si). The polar vibrations' mean frequency, weighted by what each adds and taken over inverse squares, is 797 cm⁻¹.", "The lowest optical vibration's kinetic energy is 70% Si and 30% C, and the highest one's 70% C and 30% Si."]}, "run_times": {"this_property": ["r²SCAN DFPT Γ-point phonons, permittivity and Born charges with their ground state (38 atoms, 64 k-points, further k-points of its own for the field's response): 4.1 min on 16 vCPUs (Intel Xeon)."]}}